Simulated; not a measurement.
{"formula": "Ba8Ga2Ge", "space_group": "C2/m", "property": "magnetic ground state among collinear orders", "method": {"name": "r²SCAN", "program": "dft", "known_error": "On metals with no moment on V to Ni or in an f shell in our tests, it told rightly whether a magnet has a net moment or is an antiferromagnet in 4 of 7, gave moments to 7 of 18 that have no magnetic order, and made weak magnets' moments several times too large. Its competing phases and elements may have used any of our builds. Put on one zero, their energies agreed within 0.13 meV per atom in nine of ten, but about one magnetic run in fifty ended in another state."}, "notes": ["The moments are spins alone, and a site's is that within a sphere whose radius is about 0.4 of its atom's shortest bond.", "A label such as Ba1 counts that element's sites, in the structure's order.", "The polarisation is averaged over about 0.1 eV."], "caution": "Some of these results are doubtful; see the notes after them.", "structure": {"cell": {"a": 20.903, "b": 5.827, "c": 8.132, "beta": 106.47}, "sites": [["Ba", "4i", 0.0946, 0, 0.4271], ["Ba", "4i", 0.1643, 0, 0.9572], ["Ba", "4i", 0.2912, 0, 0.6836], ["Ba", "4i", 0.4663, 0, 0.1963], ["Ga", "4i", 0.3134, 0, 0.2925], ["Ge", "2a", 0, 0, 0]], "relaxed_in": "r²SCAN", "starting_structure": "a calculated one from the Alexandria database"}, "values": {"magnetic_order": "ferromagnetic", "kind_of_order_is_decided_in_this_method": false, "net_moment_μB_per_formula_unit": 1.92, "magnetisation_T": 0.047, "site_moments_μB": {"Ba1": 0.13, "Ba2": 0.04, "Ba3": 0.05, "Ba4": 0.09, "Ga": -0.12, "Ge": -0.12}, "spin_polarisation_at_fermi_level_percent": 72, "list_of_orders": [{"order": "parallel spins", "energy_meV_per_magnetic_atom": 0}, {"order": "spins opposed in all of the Ge–Ge pairs at 8.13 Å", "energy_meV_per_magnetic_atom": 9.1}, {"order": "no moments", "energy_meV_per_magnetic_atom": 19.0}]}, "ground_state": {"method": "r²SCAN", "program": "dft", "energy_above_hull_meV_per_atom": 38}, "notes_on_the_results": {"notes": ["By their coarse meshes of k-points, the list's energies can be several meV off.", "The magnetic order is undecided, since a rougher run with opposed spins, which are slight within the atomic spheres, ended near or below parallel spins and wasn't followed up. The values are for the lowest of the other states. DFT often gives a metal weak moments that the real one lacks, so this one's may not be real.", "No state is clearly lower than this one, of those found from seven collinear starts. The list's distances and energies, per magnetic atom, are from rougher runs with fewer k-points, on the structure relaxed from parallel spins. With the two compared states relaxed and with the full k-points, the best other state lies 7.9 meV per magnetic atom higher. One rougher run, whose opposed spins are slight within the atomic spheres, ended 3.4 meV per magnetic atom above parallel spins, and isn't counted among the other states. So parallel spins may lead by less or not at all. The atoms that count as magnetic here are half of the Ba, all of the Ga and all of the Ge."]}}